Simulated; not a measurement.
{"material": "amorphous SiO₂/largely crystalline HfO₂ with an oxide layer of Li", "family": "dipole layers between amorphous silica and largely crystalline hafnia", "design": {"dopant": "Li", "codopant": null, "share": 50}, "added_cations_1e14_per_cm2": {"Li": 7.26}, "method": "Learned potentials made this structure. NEP89 quenched the two films, and PET-MAD relaxed them, and then, with every mass set to 25 u, melted the middle of the stack at 5000 K, held it at 3200 K for 4.5 ps, cooled it to 1400 K in 9 ps and then to 100 K, and relaxed it. r²SCAN at 500 eV (PAW, Γ point, dipole correction) then relaxed it for up to 12 steps, towards 0.12 eV/Å. Atoms tagged 0 stayed where the potentials put them, and those tagged 2 moved as one body. The undoped stacks' and crystalline oxides' values were calculated beforehand in the DFT code, with the same PAW files. A threshold shift is the vacuum step of a blank, which is the same stack with a layer of HfO₂, less this stack's.", "check_against_measurements": "This method missed its check: for six elements, differences between mean shifts were 0.32 V off, where 0.25 was allowed and predicting no change gives 0.44. That supports a large change's direction, and not its size. The other quantities are unchecked. No measured shift was compared for Li.", "limits": "There is no silicon channel, gate metal or fixed charge, and the layer was put at the interface by hand. The potentials have no explicit long-range electrostatics. PET-MAD's energies favour large dipoles more than r²SCAN's do, so it probably exaggerates differences between layers. The slab's free faces can set its gap. The melt's height is fixed by an assumed volume for each oxide, which the added thickness mostly repeats.", "note": "This is one small glass. Its step scatters from glass to glass by 0.6 to 1.2 V, depending on the layer, so only the mean of many is a prediction. A state's shares are as the DFT code divides it among the atoms, and another division would give other shares.", "zero_of_the_shifts": "The blank only adds HfO₂ to HfO₂, which should shift nothing, yet its vacuum step lies 0.26 ± 0.05 V from that of the stack with no layer, for an unknown cause. So the zero of these shifts is unsure by about that much, and those from the blank were mostly more negative than the measured ones.", "threshold_shift_of_all_cells_V": {"mean": -0.852, "standard_error": 0.079, "cells": 126, "mean_from_the_stack_with_no_layer": -0.586}, "r2SCAN": {"vacuum_step_hafnia_less_silica_eV": -0.353, "slab_gap_eV": 4.319, "highest_filled_state_shares": {"Si": 0.01, "O": 0.94, "Hf": 0.03, "Li": 0.02}, "lowest_empty_state_shares": {"Si": 0.16, "O": 0.6, "Hf": 0.13, "Li": 0.11}, "threshold_shift_V": -1.622, "largest_force_left_eV_per_angstrom": 0.114, "dopants": {"Li": {"effective_coordination_number": 3.07, "oxygen_bond_angstrom": 1.937, "share_of_its_oxygens_on_Si": 0.55, "share_of_its_oxygens_on_Hf": 0.73}}, "Si_O_Si_bridges": 43, "oxygens_on_one_Si": 11, "O_O_bonds": 0}, "structure_from_the_learned_potentials": {"cell_angstrom": [10.5, 10.5, 28.0], "elements": "Si Si O O O Si O Si Si O O Si O O Si O O O O O O Si O O Si Si Si Si O O O Si O O O O Si O Si O O O O O Si O O O Si O O Si O Si O O Si O O O Si O Si O O O O O Si O Si O O O O Hf O Hf O Hf O O Hf O Hf Hf O O Hf O O O Hf O Hf O Hf O O O Hf O Hf O Hf Hf O Hf O O O O O O O O O O O O Hf O O O O Hf Hf O O Hf O O O Hf Hf Hf O Hf O O Hf O O O Li Li Li Li Li O O Li O Li O Li", "tags": "011011000100011110110110101111011001110111111100100100111010000011000100212111112222122221121212211111221112212111212121221212121222212221112211111111111111", "positions_angstrom": [[5.265, 9.789, 6.516], [7.595, 5.778, 9.605], [1.751, 4.758, 15.681], [4.364, 3.748, 6.921], [8.653, 5.211, 10.71], [1.412, 4.674, 12.952], [2.082, 4.79, 7.572], [4.171, 7.804, 8.53], [0.012, 1.104, 7.243], [3.101, 9.09, 12.164], [4.382, 6.175, 8.249], [0.307, 8.926, 6.252], [2.952, 1.602, 7.726], [8.427, 8.831, 12.134], [7.139, 7.739, 11.975], [0.132, 0.852, 14.42], [0.773, 3.215, 13.438], [5.263, 8.869, 7.894], [9.6, 2.849, 11.178], [8.831, 0.417, 10.659], [6.665, 4.502, 9.042], [4.287, 8.075, 11.663], [1.801, 2.927, 9.472], [0.81, 10.486, 6.355], [9.495, 9.508, 11.06], [8.231, 9.89, 6.488], [0.372, 5.774, 15.486], [4.554, 4.96, 12.52], [1.856, 9.402, 15.174], [0.518, 9.702, 11.623], [0.596, 0.721, 8.741], [8.359, 1.793, 11.42], [0.265, 2.366, 16.901], [3.448, 6.298, 5.88], [4.139, 8.991, 5.59], [7.427, 6.743, 13.178], [2.076, 10.263, 11.665], [7.042, 2.433, 10.752], [2.056, 1.378, 9.059], [5.53, 4.825, 13.808], [5.763, 8.634, 12.099], [2.044, 7.048, 18.639], [6.917, 6.976, 10.522], [5.063, 4.123, 11.167], [9.999, 4.322, 10.617], [2.128, 0.982, 12.721], [1.498, 8.148, 5.46], [10.365, 4.466, 9.048], [1.399, 1.781, 13.932], [6.758, 9.815, 5.83], [2.825, 8.132, 7.671], [5.962, 3.365, 10.005], [8.307, 6.558, 8.341], [2.994, 7.885, 6.063], [4.061, 8.069, 10.077], [2.603, 0.41, 10.251], [0.313, 9.895, 15.236], [8.932, 0.849, 6.88], [9.524, 8.324, 9.988], [9.318, 9.075, 5.562], [3.603, 5.219, 7.141], [0.397, 2.699, 7.133], [4.455, 2.186, 7.528], [5.073, 0.924, 6.691], [3.023, 4.462, 12.899], [0.734, 4.894, 11.484], [5.297, 2.321, 8.927], [10.45, 8.149, 7.67], [1.056, 3.74, 8.241], [4.246, 6.547, 12.186], [9.045, 8.014, 8.499], [8.076, 9.159, 7.921], [2.064, 5.616, 22.48], [6.726, 7.045, 16.063], [9.06, 5.616, 22.476], [7.394, 5.506, 14.843], [7.172, 1.973, 16.687], [3.76, 5.842, 18.391], [0.772, 7.088, 16.456], [7.352, 0.481, 18.363], [9.053, 2.806, 22.536], [2.059, 0.365, 22.486], [0.311, 1.657, 22.114], [0.315, 0.404, 20.53], [8.926, 3.284, 17.038], [9.066, 9.495, 21.016], [9.065, 0.367, 22.488], [0.31, 3.13, 20.728], [3.812, 6.905, 22.112], [3.971, 9.74, 16.827], [5.616, 7.001, 18.586], [5.561, 8.055, 22.539], [7.373, 5.922, 18.455], [5.557, 0.365, 22.472], [2.212, 8.476, 17.09], [7.32, 0.398, 20.53], [2.063, 4.243, 21.009], [8.942, 1.822, 18.516], [2.026, 4.5, 18.69], [2.107, 1.726, 18.499], [5.605, 3.142, 17.43], [5.564, 9.68, 18.861], [9.057, 4.241, 21.01], [7.298, 5.652, 20.53], [0.272, 5.978, 18.418], [3.856, 0.588, 18.436], [7.28, 9.539, 16.884], [5.555, 4.245, 21.013], [2.064, 2.808, 22.537], [7.137, 4.618, 16.896], [2.062, 8.058, 22.538], [0.85, 5.944, 13.803], [2.127, 9.71, 18.764], [5.648, 1.703, 18.817], [7.316, 8.376, 20.727], [2.412, 1.997, 15.118], [5.557, 5.613, 22.491], [9.079, 9.897, 18.972], [3.8, 0.396, 20.525], [9.597, 9.045, 14.645], [5.563, 9.487, 21.009], [5.554, 2.806, 22.537], [8.968, 4.481, 18.876], [3.813, 8.372, 20.719], [9.026, 7.043, 18.34], [3.807, 1.656, 22.106], [2.247, 3.146, 16.902], [3.809, 3.12, 20.711], [4.038, 4.463, 16.898], [7.311, 6.905, 22.114], [0.315, 8.376, 20.717], [0.316, 5.653, 20.525], [7.304, 3.126, 20.717], [0.232, 0.822, 18.424], [0.315, 6.909, 22.108], [2.064, 9.494, 21.011], [3.816, 5.649, 20.528], [5.583, 8.408, 17.156], [4.044, 1.959, 16.9], [9.275, 6.234, 15.001], [7.307, 1.659, 22.108], [9.067, 8.056, 22.54], [0.155, 9.98, 16.878], [10.174, 4.911, 16.797], [8.758, 10.35, 13.605], [3.533, 5.491, 15.381], [8.126, 8.269, 15.554], [3.314, 0.34, 15.394], [9.699, 7.399, 13.604], [8.384, 3.674, 14.942], [8.174, 1.528, 12.988], [9.217, 8.745, 17.627], [3.787, 7.197, 16.739], [7.332, 2.158, 14.658], [5.555, 4.491, 18.948], [9.398, 2.871, 13.646]]}, "structure_after_r2SCAN": {"cell_angstrom": [10.5, 10.5, 28.0], "elements": "Si Si O O O Si O Si Si O O Si O O Si O O O O O O Si O O Si Si Si Si O O O Si O O O O Si O Si O O O O O Si O O O Si O O Si O Si O O Si O O O Si O Si O O O O O Si O Si O O O O Hf O Hf O Hf O O Hf O Hf Hf O O Hf O O O Hf O Hf O Hf O O O Hf O Hf O Hf Hf O Hf O O O O O O O O O O O O Hf O O O O Hf Hf O O Hf O O O Hf Hf Hf O Hf O O Hf O O O Li Li Li Li Li O O Li O Li O Li", "tags": "011011000100011110110110101111011001110111111100100100111010000011000100212111112222122221121212211111221112212111212121221212121222212221112211111111111111", "positions_angstrom": [[5.265, 9.789, 6.516], [7.582, 5.783, 9.601], [1.631, 4.64, 15.611], [4.364, 3.748, 6.921], [8.641, 5.218, 10.702], [1.342, 4.6, 12.964], [2.082, 4.79, 7.572], [4.171, 7.804, 8.53], [0.012, 1.104, 7.243], [3.012, 9.039, 12.134], [4.382, 6.175, 8.249], [0.307, 8.926, 6.252], [2.952, 1.602, 7.726], [8.323, 8.864, 12.072], [7.08, 7.726, 11.959], [0.042, 0.746, 14.349], [0.692, 3.133, 13.409], [5.263, 8.869, 7.894], [9.548, 2.823, 11.126], [8.767, 0.412, 10.568], [6.665, 4.502, 9.042], [4.212, 8.038, 11.661], [1.807, 2.926, 9.464], [0.81, 10.486, 6.355], [9.43, 9.515, 11.028], [8.231, 9.89, 6.488], [0.256, 5.67, 15.454], [4.467, 4.922, 12.479], [1.746, 9.289, 15.106], [0.451, 9.725, 11.582], [0.596, 0.721, 8.741], [8.312, 1.767, 11.376], [0.148, 2.247, 16.856], [3.448, 6.298, 5.88], [4.139, 8.991, 5.59], [7.414, 6.719, 13.135], [2.019, 10.238, 11.635], [6.99, 2.449, 10.77], [2.056, 1.378, 9.059], [5.478, 4.773, 13.728], [5.682, 8.582, 12.125], [1.935, 6.944, 18.596], [6.875, 6.976, 10.495], [4.975, 4.122, 11.108], [9.97, 4.303, 10.608], [2.082, 0.953, 12.687], [1.498, 8.148, 5.46], [10.365, 4.466, 9.048], [1.308, 1.696, 13.902], [6.758, 9.815, 5.83], [2.825, 8.132, 7.671], [5.934, 3.379, 9.999], [8.307, 6.558, 8.341], [2.994, 7.885, 6.063], [4.041, 8.075, 10.067], [2.59, 0.394, 10.239], [0.208, 9.783, 15.169], [8.932, 0.849, 6.88], [9.509, 8.307, 9.988], [9.318, 9.075, 5.562], [3.603, 5.219, 7.141], [0.397, 2.699, 7.133], [4.455, 2.186, 7.528], [5.073, 0.924, 6.691], [2.956, 4.406, 12.892], [0.708, 4.835, 11.478], [5.297, 2.321, 8.927], [10.45, 8.149, 7.67], [1.056, 3.74, 8.241], [4.14, 6.503, 12.148], [9.045, 8.014, 8.499], [8.076, 9.159, 7.921], [1.939, 5.493, 22.423], [6.57, 6.959, 15.956], [8.934, 5.493, 22.42], [7.293, 5.411, 14.8], [7.068, 1.868, 16.636], [3.651, 5.733, 18.343], [0.663, 6.981, 16.417], [7.24, 0.365, 18.306], [8.928, 2.683, 22.479], [1.933, 0.242, 22.429], [0.186, 1.534, 22.057], [0.19, 0.281, 20.474], [8.823, 3.174, 17.006], [8.941, 9.372, 20.96], [8.939, 0.244, 22.431], [0.185, 3.007, 20.671], [3.687, 6.782, 22.055], [3.846, 9.629, 16.77], [5.509, 6.887, 18.515], [5.436, 7.932, 22.482], [7.264, 5.805, 18.421], [5.432, 0.242, 22.416], [2.095, 8.369, 17.04], [7.194, 0.275, 20.473], [1.937, 4.12, 20.952], [8.823, 1.707, 18.467], [1.902, 4.391, 18.635], [1.991, 1.615, 18.449], [5.494, 3.028, 17.378], [5.442, 9.563, 18.799], [8.932, 4.118, 20.954], [7.172, 5.529, 20.473], [0.165, 5.877, 18.379], [3.742, 0.476, 18.383], [7.164, 9.427, 16.823], [5.43, 4.122, 20.956], [1.939, 2.684, 22.48], [7.026, 4.538, 16.833], [1.937, 7.935, 22.481], [0.73, 5.869, 13.778], [1.995, 9.603, 18.703], [5.538, 1.592, 18.763], [7.191, 8.253, 20.67], [2.307, 1.888, 15.101], [5.432, 5.49, 22.434], [8.96, 9.776, 18.904], [3.674, 0.273, 20.468], [9.492, 8.938, 14.57], [5.437, 9.364, 20.952], [5.429, 2.683, 22.48], [8.837, 4.358, 18.824], [3.688, 8.249, 20.663], [8.908, 6.929, 18.296], [3.682, 1.533, 22.049], [2.132, 3.035, 16.872], [3.684, 2.997, 20.655], [3.919, 4.356, 16.853], [7.186, 6.782, 22.057], [0.19, 8.253, 20.66], [0.191, 5.53, 20.468], [7.179, 3.003, 20.661], [0.113, 0.7, 18.368], [0.189, 6.786, 22.051], [1.938, 9.37, 20.954], [3.691, 5.526, 20.472], [5.462, 8.298, 17.092], [3.935, 1.851, 16.863], [9.159, 6.137, 14.993], [7.182, 1.536, 22.051], [8.942, 7.932, 22.483], [0.032, 9.877, 16.804], [10.074, 4.797, 16.765], [8.667, 10.279, 13.573], [3.39, 5.445, 15.399], [7.994, 8.164, 15.472], [3.192, 0.224, 15.357], [9.569, 7.27, 13.572], [8.278, 3.576, 14.893], [8.135, 1.456, 12.934], [9.068, 8.634, 17.548], [3.661, 7.076, 16.686], [7.244, 2.056, 14.619], [5.44, 4.376, 18.892], [9.324, 2.79, 13.638]]}, "run_times": ["melt and quench of 2 cells with the learned potential PET-MAD, 64 runs (156 atoms): 1,979 to 5,468 s each on 4 vCPUs (AMD EPYC, Intel Xeon).", "r²SCAN relaxation, 126 runs (156 atoms): 79 to 797 s each on 16 vCPUs (AMD EPYC, Intel Xeon).", "HSE06 single point, 4 runs (156 atoms): 360 to 636 s each on 16 vCPUs (AMD EPYC, Intel Xeon)."]}